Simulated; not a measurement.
{"formula": "CsTl5Br6", "space_group": "C2/m", "property": "electric field gradients and quadrupole couplings", "method": {"name": "r²SCAN+rVV10", "program": "dft", "known_error": "In our tests on 74 crystals, 83 quadrupole couplings of various elements lay typically 10% from the measured ones, and within 25% four times in five, though small ones can be far off."}, "notes": ["The gradients are for atoms at rest. Vzz is the tensor's principal value of largest size. A coupling is the size of eQVzz/h, for the isotope's tabulated quadrupole moment Q (Stone, IAEA, INDC(NDS)-0833, 2021). A site's number counts its element's sites in the structure's order.", "Spin–orbit coupling is left out, which can move the gradients at and beside Tl. In our tests it moved some heavy elements' by next to nothing, and Bi's in Bi₂Se₃ by over half.", "We haven't compared a gradient at Tl1, Tl2 and Tl3 with measurement, so the known error doesn't cover it.", "The remaining notes are on the crystal's structure and ground state.", "Without spin–orbit coupling, the gap in r²SCAN+rVV10 of a halide of Tl or Pb is typically about 10% too narrow.", "With spin–orbit coupling a gap in r²SCAN+rVV10 is usually too narrow, so it needn't be nearer the real one than the gap without."], "caution": "Some of these results are doubtful; see the notes after them.", "structure": {"cell": {"a": 8.245, "b": 14.091, "c": 8.209, "beta": 109.13}, "sites": [["Cs", "2a", 0, 0, 0], ["Tl", "2d", 0, 0.5, 0.5], ["Tl", "4g", 0, 0.3306, 0], ["Tl", "4h", 0, 0.1604, 0.5], ["Br", "4i", 0.2725, 0, 0.7551], ["Br", "8j", 0.2358, 0.3249, 0.7364]], "relaxed_in": "r²SCAN+rVV10", "starting_structure": "a calculated one from the Alexandria database"}, "values": {"sites": {"Cs": {"Vzz_1e21_V_per_m2": -1.95, "asymmetry": 0.18, "isotope": "133Cs", "quadrupole_coupling_size_MHz": 0.162, "highest_NQR_line_MHz": 0.035}, "Tl1": {"Vzz_1e21_V_per_m2": -4.11, "asymmetry": 0.9}, "Tl2": {"Vzz_1e21_V_per_m2": 2.13, "asymmetry": 0.82}, "Tl3": {"Vzz_1e21_V_per_m2": 2.93, "asymmetry": 0.33}, "Br1": {"Vzz_1e21_V_per_m2": -3.3, "asymmetry": 0.18, "Vzz_axis": "along its bonds to Cs and Tl", "isotope": "79Br", "quadrupole_coupling_size_MHz": 24.6, "highest_NQR_line_MHz": 12.4}, "Br2": {"Vzz_1e21_V_per_m2": -2.35, "asymmetry": 0.4, "Vzz_axis": "along its bonds to Cs and Tl", "isotope": "79Br", "quadrupole_coupling_size_MHz": 17.5, "highest_NQR_line_MHz": 9.01}}}, "ground_state": {"method": "r²SCAN+rVV10", "program": "dft", "energy_above_hull_meV_per_atom": 41, "magnetic_order": "none"}, "notes_on_the_results": {"notes": ["By Löwdin's projections, Br1's p orbital along the axis of Vzz holds 1.80 electrons, and the two across it 1.78 each on average; Br2's p orbital along the axis of Vzz holds 1.80 electrons, and the two across it 1.79 each on average. These counts move charge from anions to cations, so they compare only between sites with like neighbours, and to about 0.03 electron. In our tests an imbalance of under 0.2 electron followed the gradient poorly.", "Where the asymmetry is near 1, Vzz's sign and axis say little."]}, "run_times": {"this_property": ["r²SCAN+rVV10 single point with electric field gradients (12 atoms, 100 k-points): 13 s on 16 vCPUs (Intel Xeon).", "r²SCAN+rVV10 single point (12 atoms, 100 k-points): 14 s on 16 vCPUs (Intel Xeon).", "Together these used 7.2 vCPU-minutes."]}}